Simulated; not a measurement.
{"formula": "CsK2AgO", "space_group": "P4/mmm", "property": "spin–orbit splittings at the band edges", "method": {"name": "r²SCAN with spin–orbit coupling", "program": "dft", "known_error": "In our tests on 11 semiconductors with no atom heavier than tellurium, r²SCAN's split-off energies were typically 5% under the measured ones (in Carrier and Wei, arXiv:cond-mat/0403409), while its gaps are usually too narrow, and its spin splittings have had only one test against measurement (Sakano et al., arXiv:1205.3005)."}, "notes": ["The bands, and so the gap, were made self-consistent with spin–orbit coupling, with no atom moved.", "The crystal has an inversion, which with time reversal keeps every level twofold, so no band's spins are split.", "The remaining notes are on the crystal's structure and ground state.", "r²SCAN+rVV10 puts Cu's and Ag's filled d levels too high, so such a compound's gap is typically 0.6 to 1.1 eV too narrow, and can close."], "values": {"r²SCAN_gap_without_the_coupling_eV": 0.16, "r²SCAN_gap_with_the_coupling_eV": 0.15, "valence_top_at": "Γ", "conduction_bottom_at": "Z", "valence_spin_splitting_meV": 0, "valence_spin_splitting_coefficient_α_eV_Å": 0, "conduction_spin_splitting_meV": 0, "conduction_spin_splitting_coefficient_α_eV_Å": 0}, "structure": {"cell": {"a": 5.28, "c": 5.791}, "sites": [["Cs", "1a", 0, 0, 0], ["K", "2e", 0, 0.5, 0.5], ["Ag", "1c", 0.5, 0.5, 0], ["O", "1b", 0, 0, 0.5]], "relaxed_in": "r²SCAN+rVV10", "starting_structure": "a calculated one from the Alexandria database"}, "ground_state": {"method": "r²SCAN+rVV10", "program": "dft", "energy_above_hull_meV_per_atom": 120, "magnetic_order": "none"}, "notes_on_the_results": {"notes": ["Without the coupling, neither edge is a threefold level that lies clear of the other bands, so no split-off energy is given."]}, "run_times": {"this_property": ["r²SCAN single point, 2 runs (5 atoms): 6 s (54 k-points) and 9 s (250 k-points) on 4 vCPUs (Intel Xeon).", "r²SCAN single point with band energies, 3 runs (5 atoms, 150 k-points): from 5 s (bands at 6 k-points) to 16 s (bands at 99 k-points) on 4 vCPUs (Intel Xeon), summing to 34 s.", "r²SCAN+SOC single point with band energies (5 atoms, 5×5×5 k-mesh, with a search for the band edges over many further k-points): 8 s on 16 vCPUs (Intel Xeon).", "Together these used 5.4 vCPU-minutes."]}}